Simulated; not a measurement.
{"formula": "MoO3", "space_group": "Pc", "property": "lattice thermal conductivity", "of": {"temperature_K": 600}, "method": {"name": "the phonons' Boltzmann equation with three-phonon, four-phonon and isotope scattering, and wave-like tunnelling between branches, on forces from r²SCAN", "program": "The DFT code, phono3py 4.13 and FourPhonon 1.3, with our own scripts for the force constants", "known_error": "In our test of r²SCAN near 300 K on 7 crystals with such strongly damped phonons, it was typically a factor of 1.4 from the measured value, and mostly too low."}, "notes": ["The conductivity is a mean over directions, for the perfect lattice as it is at 0 K, whether or not that survives to this temperature.", "The force constants were fitted to the forces in 142 randomly displaced supercells, with Born charges found by perturbation theory with r²SCAN.", "The strongest bonds set the cubic forces' share, which says little of a loosely held atom.", "The carriers' medians are weighted by the heat that each mode carries, and that of the free path needn't be the product of the other two. These medians follow whichever modes still carry the heat, so more scattering can raise them.", "Branches are counted from the lowest at each wavevector.", "The phonons' mesh has 405 wavevectors, and a listed mode's share of the heat is that of all its equivalent wavevectors together. The modes nearest Γ also stand for the longer waves that the mesh misses, so their shares, and those of the lowest frequencies, depend on the mesh. The four-phonon rates are sampled at random, so the lifetime and share of a mode that is scattered mostly that way can be far off.", "Tunnelling between branches is in the conductivity, and is left out of the shares of the heat and of the medians.", "An element's sites are numbered in the order in which the structure lists them.", "Wavevectors q are in the reciprocal axes of the conventional cell.", "The remaining notes are on the crystal's structure and ground state.", "The gap in r²SCAN is typically 20 to 30% too narrow, by our tests."], "caution": "Some of these results are doubtful; see the notes after them.", "structure": {"cell": {"a": 5.341, "b": 5.375, "c": 9.215, "beta": 124.83}, "sites": [["Mo", "2a", 0, 0.2418, 0], ["Mo", "2a", 0.4997, 0.2448, 0.4857], ["O", "2a", 0.2611, 0.4668, 0.4858], ["O", "2a", 0.3242, 0.0316, 0.9849], ["O", "2a", 0.3841, 0.2579, 0.264], ["O", "2a", 0.7641, 0.2426, 0.7688], ["O", "2a", 0.8202, 0.4669, 0.0487], ["O", "2a", 0.8862, 0.0355, 0.5488]], "relaxed_in": "r²SCAN", "starting_structure": "a calculated one from the Materials Project"}, "values": {"conductivity_W_per_m_K": 2.6, "conductivity_by_axis_W_per_m_K": {"a": 2.4, "b": 2.8, "c": 2.8}, "principal_conductivities_W_per_m_K": [2.2, 2.8, 2.8], "isotopically_pure_conductivity_W_per_m_K": 2.6, "conductivity_in_100_nm_grains_W_per_m_K": 2.4, "conductivity_by_axis_within_one_100_nm_grain_W_per_m_K": {"a": 2.2, "b": 2.6, "c": 2.6}, "frequency_below_which_heat_is_carried_in_100_nm_grains_cm-1": {"50%": 92, "90%": 381}, "percent_of_heat_by_the_lowest_three_branches_in_100_nm_grains": 53, "lattice_thermal_diffusivity_mm2_per_s": 0.93, "isochoric_heat_capacity_MJ_per_m3_K": 2.75, "heat_carriers": {"median_free_path_nm": 3.7, "median_speed_km_per_s": 2.9, "median_lifetime_ps": 1.3, "percent_of_heat_capacity_that_carries_half_the_heat": 3.3}, "frequency_below_which_heat_is_carried_cm-1": {"50%": 88, "90%": 370}, "percent_of_heat_by_frequency_cm-1": {"0 to 100": 58, "100 to 200": 23, "200 to 300": 5, "300 to 400": 5, "400 to 500": 1, "500 to 600": 0, "600 to 700": 0, "700 to 800": 6, "over 800": 1}, "percent_of_heat_by_branch": {"1": 19, "2": 22, "3": 15, "4": 5, "5": 4, "6": 3, "7 to 48": 32}, "modes_that_carry_the_most_heat": [{"branch": 2, "at": "q = (0, 0, 1/5)", "equivalent_wavevectors": 2, "frequency_cm-1": 30, "speed_km_per_s": 3.2, "lifetime_ps": 15, "percent_of_heat": 1.6}, {"branch": 3, "at": "q = (1/9, 0, −1/5)", "equivalent_wavevectors": 2, "frequency_cm-1": 37, "speed_km_per_s": 4.7, "lifetime_ps": 6.1, "percent_of_heat": 1.3}, {"branch": 2, "at": "q = (1/9, 1/9, 0)", "equivalent_wavevectors": 4, "frequency_cm-1": 35, "speed_km_per_s": 3.4, "lifetime_ps": 7.0, "percent_of_heat": 1.3}, {"branch": 2, "at": "q = (1/9, 1/9, −1/5)", "equivalent_wavevectors": 4, "frequency_cm-1": 37, "speed_km_per_s": 3.6, "lifetime_ps": 5.7, "percent_of_heat": 1.2}, {"branch": 3, "at": "q = (0, 1/9, 1/5)", "equivalent_wavevectors": 4, "frequency_cm-1": 55, "speed_km_per_s": 5.0, "lifetime_ps": 2.8, "percent_of_heat": 1.2}, {"branch": 2, "at": "q = (0, 1/9, 0)", "equivalent_wavevectors": 2, "frequency_cm-1": 32, "speed_km_per_s": 4.8, "lifetime_ps": 5.7, "percent_of_heat": 1.1}, {"branch": 1, "at": "q = (0, 1/9, 0)", "equivalent_wavevectors": 2, "frequency_cm-1": 20, "speed_km_per_s": 3.1, "lifetime_ps": 13, "percent_of_heat": 1.1}, {"branch": 1, "at": "q = (0, 0, 1/5)", "equivalent_wavevectors": 2, "frequency_cm-1": 29, "speed_km_per_s": 3.1, "lifetime_ps": 10, "percent_of_heat": 1.0}], "heat_capacity_weighted_anharmonic_linewidth_percent_of_frequency": 4.5, "cubic_forces_at_classical_thermal_displacements_percent_of_harmonic": 20, "four_phonon_percent_of_heat_carrying_phonons_scattering": 18, "tunnelling_percent_of_conductivity": 28}, "ground_state": {"method": "r²SCAN", "program": "dft", "energy_above_hull_meV_per_atom": 15, "magnetic_order": "none"}, "notes_on_the_results": {"notes": ["The direction of the lowest principal value lies along the normal to b and c.", "The conductivity would be 18% higher without four-phonon scattering, and 2% lower in the relaxation-time approximation.", "Our own correction for the longest sound waves, which phono3py's mesh samples poorly, gives 6% of the conductivity.", "The grains' walls are taken to scatter every phonon. The conductivity in grains includes 0.71 W/(m K) of tunnelling, which was calculated again with the walls' scattering added to the modes' widths. The values by axis within one grain include tunnelling.", "Tunnelling isn't calculated again for the mean values without four-phonon scattering and with one isotope of each element, but is held at 0.71 W/(m K).", "By the fitted force constants, the lowest optical mode at Γ is 61 cm⁻¹, with 95% of its kinetic energy on O (25% on O3 and 22% on O4); and the lowest mode of the waves that double the cell, at q = (0, 0, 1/2), is 60 cm⁻¹, with 67% of its kinetic energy on Mo (34% on Mo1 and 33% on Mo2) and 33% on O. A mode can be low because its atoms are heavy, so these shares needn't show which atom is held most loosely.", "At 600 K its phonons are strongly damped. Heat then also shifts their frequencies, which is left out, and can change the value by a third or more.", "A separate calculation of its harmonic spectrum, by frozen waves, found no imaginary mode at its own wavevectors.", "The remaining notes are on the crystal's structure and ground state.", "The crystal's relaxation began in space group P1 with 16 atoms in the primitive cell, and ended within 0.03 Å of the higher symmetry of space group Pc.", "The crystal lies 15 meV per atom above another structure of this formula, one from the Materials Project in space group P2_1/c."]}, "run_times": {"this_property": ["Drawing of randomly displaced supercells: 2 s on 4 vCPUs (AMD EPYC).", "r²SCAN single point, 92 runs: from 7 s (80 atoms, 3 k-points) to 15 s (80 atoms, 6 k-points) on 16 vCPUs (AMD EPYC), summing to 16 min.", "r²SCAN single point, 54 runs: from 12 s to 29 s (both of those: 48 atoms, 2×2×2 k-mesh) on 4 vCPUs (AMD EPYC), summing to 16 min.", "r²SCAN DFPT permittivity and Born charges with their ground state (16 atoms, 64 k-points, further k-points of its own for the field's response): 29 s on 16 vCPUs (AMD EPYC).", "phono3py and FourPhonon, phonon Boltzmann transport with three-phonon scattering and randomly sampled four-phonon processes, after a fit of force constants to given forces (16 atoms, 405 three-phonon q-points): 6.5 min on 16 vCPUs (Intel Xeon).", "Together these used 7.1 vCPU-hours."]}}